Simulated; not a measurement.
{"formula": "NiNCl2", "space_group": "C2/m", "property": "magnetic ordering temperature, exchange couplings and magnons", "method": {"name": "r²SCAN+U+rVV10 (U = 2.4 eV on Ni) fit to collinear orders' energies, with a classical Monte Carlo", "program": "The DFT code and UppASD 6.0.2", "known_error": "On oxides and fluorides with a U it was mostly too low, and came within a quarter of the measured ordering temperature for 7 of 9 in our first test but only 1 of 11 in a second, where it gave 0.1 to 2 times the measured one, and it was far too high for a ferromagnetic iodide."}, "notes": ["These values belong to the calculated collinear order, which may well not be the real one, and another order would have others.", "The couplings are from the energies of collinear orders, with the relaxed crystal held. 22 runs were made, in cells of up to 32 atoms. The k-meshes have 16 to 60 points.", "The Curie–Weiss temperature is much rougher than an ordering temperature, and can have the wrong sign where couplings compete.", "A coupling's neighbours are the number of such pairs that an atom of its first site has, on average.", "With the same couplings, quantum spins S would have mean-field and Curie–Weiss temperatures (S + 1)/S times as large as these classical ones.", "With a U the couplings and magnons may still be too strong. Classical spins order too low, which can hide that in the temperature.", "The remaining notes are on the crystal's structure and ground state.", "In our tests on five chlorides and bromides, the gap in r²SCAN with a U was up to 1.5 eV too narrow.", "r²SCAN+U+rVV10 can choose the wrong magnetic order, or give one to a crystal that really has none."], "caution": "Some of these results are doubtful; see the notes after them.", "values": {"curie_temperature_K": 15, "mean_field_temperature_K": 69, "curie_weiss_temperature_K": 69, "model_keeps_the_order": true, "magnon_bandwidth_meV": 30, "mean_spins_with_what_they_induce_μB": {"Ni": 2.0}, "chief_couplings": [{"pair": "Ni–Ni", "distance_Å": 3.45, "neighbours": 2, "J_meV": 3.63}, {"pair": "Ni–Ni", "distance_Å": 3.47, "neighbours": 2, "J_meV": 3.65}, {"pair": "Ni–Ni", "distance_Å": 3.47, "neighbours": 2, "J_meV": 3.64}, {"pair": "Ni–Ni", "distance_Å": 6.0, "neighbours": 2, "J_meV": 0.06}, {"pair": "Ni–Ni", "distance_Å": 6.0, "neighbours": 2, "J_meV": 0.05}, {"pair": "Ni–Ni", "distance_Å": 6.0, "neighbours": 2, "J_meV": 0.04}, {"pair": "Ni–Ni", "distance_Å": 6.92, "neighbours": 4, "J_meV": -0.74}, {"pair": "Ni–Ni", "distance_Å": 6.94, "neighbours": 2, "J_meV": -0.72}]}, "structure": {"cell": {"a": 17.539, "b": 3.471, "c": 5.989, "beta": 87.88}, "sites": [["Ni", "4i", 0.2503, 0, 0.2491], ["N", "4i", 0.0014, 0, 0.4086], ["Cl", "4i", 0.1736, 0, 0.9252], ["Cl", "4i", 0.3256, 0, 0.5758]], "relaxed_in": "r²SCAN+U+rVV10 (U = 2.4 eV on Ni)", "starting_structure": "a calculated one from the Alexandria database"}, "ground_state": {"method": "r²SCAN+U+rVV10", "program": "dft", "energy_above_hull_meV_per_atom": 8, "magnetic_order": "ferromagnetic", "kind_of_order_is_decided_in_this_method": false}, "notes_on_the_results": {"notes": ["They are fitted to E = −Σ J e·e over pairs of unit vectors, so a positive J favours parallel spins. There are 9 couplings, out to 8.9 Å, which take in those of longer bonds. Of the couplings, 1 is too small to tell from none, and taken as none. The fit misses the energies by 0.00 meV per spin, where those energies span 15 meV per spin.", "All of one atom's couplings add up to: Ni +17.7 meV.", "In the model this order is stable against every small turn, so no spiral, canting or other order lies lower.", "In one direction its order has next to no stiffness, since its layers or chains are hardly coupled or since couplings cancel, and a lone layer or chain of such spins never quite orders. So the Monte Carlo's figure is only an estimate: the temperature at which the order spreads across the finite sample that was simulated, or across one of its layers. Whether and where the real crystal orders would depend on its anisotropy and on quantum fluctuations, which are left out.", "The magnons are from linear spin-wave theory without anisotropy, and some spins twist almost freely, at least in one direction, so no stiffness is given for the long waves.", "The remaining notes are on the crystal's structure and ground state.", "The magnetic order is undecided, since the lowest states are too close to rank with confidence."]}, "run_times": {"this_property": ["r²SCAN+U+rVV10 single point, 5 runs (spin-polarised): from 10 s (8 atoms, 60 k-points) to 19 s (16 atoms, 24 k-points) on 4 vCPUs (Intel Xeon), summing to 77 s.", "r²SCAN+U+rVV10 single point, 17 runs (spin-polarised): from 6 s (16 atoms, 48 k-points) to 62 s (32 atoms, 16 k-points) on 16 vCPUs, summing to 5.2 min.", "UppASD, classical Heisenberg Monte Carlo temperature scan with the model's ground state and spin waves (2 spins and 18 couplings per cell, supercells of some thousands of spins): 27 s on 16 vCPUs (AMD EPYC).", "Together these used 96 vCPU-minutes."]}}